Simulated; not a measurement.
{"formula": "K2TaPN4", "space_group": "I-4", "property": "spin–orbit splittings at the band edges", "method": {"name": "r²SCAN with spin–orbit coupling", "program": "dft", "known_error": "In our tests on 11 semiconductors with no atom heavier than tellurium, r²SCAN's split-off energies were typically 5% under the measured ones (in Carrier and Wei, arXiv:cond-mat/0403409), while its gaps are usually too narrow, and its spin splittings have had only one test against measurement (Sakano et al., arXiv:1205.3005)."}, "notes": ["The bands, and so the gap, were made self-consistent with spin–orbit coupling, with no atom moved.", "Coordinates of k are in the reciprocal axes of the conventional cell.", "The remaining notes are on the crystal's structure and ground state.", "The gap in r²SCAN is typically 20 to 30% too narrow, by our tests."], "structure": {"cell": {"a": 5.626, "c": 8.03}, "sites": [["K", "2a", 0, 0, 0], ["K", "2c", 0, 0.5, 0.25], ["Ta", "2b", 0, 0, 0.5], ["P", "2d", 0, 0.5, 0.75], ["N", "8g", 0.0723, 0.2722, 0.6341]], "relaxed_in": "r²SCAN", "starting_structure": "a calculated one from the Open Quantum Materials Database"}, "values": {"r²SCAN_gap_without_the_coupling_eV": 3.38, "r²SCAN_gap_with_the_coupling_eV": 3.34, "valence_top_at": "Γ", "conduction_bottom_at": "near k = (0.04, 0.46, 0.58)", "valence_spin_splitting_meV": 0, "valence_spin_splitting_coefficient_α_eV_Å": "under 0.05", "conduction_spin_splitting_meV": 59, "conduction_spin_splitting_coefficient_α_eV_Å": 0.36}, "ground_state": {"method": "r²SCAN", "program": "dft", "energy_above_hull_meV_per_atom": 0, "magnetic_order": "none"}, "notes_on_the_results": {"notes": ["Without the coupling, neither edge is a threefold level that lies clear of the other bands, so no split-off energy is given.", "Spins at the valence edge: the band's two branches lie within 1 meV of each other. Near Γ they have no splitting that is linear in k, or one with a coefficient under 0.05 eV Å. The fit gives about 0.025, which is too small to be resolved here.", "Spins at the conduction edge: the band's two branches lie 59 meV apart. The edge lies 0.093 Å⁻¹ from the zone-boundary point k = (0.5, 0, 0.5), where time reversal makes them meet, and 13 meV lower than the band there. Near that point they part by 2αk, with a linear coefficient α of 0.36 eV Å roughly along [1 0 −3], 0.23 roughly along [0 1 0], and next to nothing at right angles to both. The spins mix Rashba's pattern with a radial one. Their component along any one axis makes up at most 71% of their squared length, with each direction of k weighted by its splitting squared. The points that are equivalent to it, or nearly, have other axes, and over them all the share is 38%. Rashba's pattern makes up 81% of the spins' squared length, with the same weights."]}, "run_times": {"this_property": ["r²SCAN+SOC single point with band energies (8 atoms, 4×4×4 k-mesh, with a search for the band edges over many further k-points): 10 s on 16 vCPUs (AMD EPYC)."]}}